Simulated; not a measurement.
{"formula": "SrHfO3", "space_group": "Imma", "property": "band gap", "method": {"name": "HSE06, without phonons or spin–orbit coupling, but for the values that name the coupling", "program": "dft"}, "notes": ["The change that spin–orbit coupling makes to the gap is from HSE06 made self-consistent with it.", "Coordinates of k are in the reciprocal axes of the conventional cell."], "structure": {"cell": {"a": 5.791, "b": 8.135, "c": 5.809}, "sites": [["Sr", "4e", 0, 0.25, 0.4912], ["Hf", "4a", 0, 0, 0], ["O", "4e", 0, 0.25, 0.9233], ["O", "8g", 0.25, 0.0417, 0.25]], "relaxed_in": "r²SCAN", "starting_structure": "a calculated one from the Materials Project"}, "values": {"band_gap_eV": 5.64, "gap_type": "indirect", "valence_top_at": "zone-boundary point k = (0, 1, 0)", "conduction_bottom_at": "Γ", "least_direct_gap_eV": 5.72, "least_direct_gap_at": "Γ", "band_gap_with_spin_orbit_eV": 5.62, "gap_type_with_spin_orbit": "indirect, but nearly direct", "least_direct_gap_with_spin_orbit_eV": 5.64}, "measured": ["Measured on SrHfO3 (cubic perovskite, Pm-3m): band gap 6.1 eV.", "Measured on SrHfO3 (Pnma): band gap 6.1 eV (film, spectroscopic ellipsometry)."], "ground_state": {"method": "r²SCAN", "program": "dft", "energy_above_hull_meV_per_atom": 0, "band_gap_eV": 4.62, "band_gap_with_spin_orbit_eV": 4.58, "magnetic_order": "none"}, "notes_on_the_results": {"on_the_method": {"known_error": "In our tests on crystals other than halides to which it gave 4 to 6 eV, HSE06 missed 14 measured band gaps by 0.4 eV on average, nearly always too narrow, and 28 edges of absorption by as much, either way."}}, "run_times": {"this_property": ["HSE06 single point with band energies, 2 runs (10 atoms): 10 s (3×3×3 k-mesh, bands at 1 k-point) and 14 s (48 k-points, bands at 4 k-points) on 16 vCPUs (AMD EPYC).", "HSE06+SOC single point with band energies (10 atoms, 3×3×3 k-mesh, bands at 1 k-point): 55 s on 16 vCPUs (AMD EPYC).", "Together these used 21 vCPU-minutes."]}}